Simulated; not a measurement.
{"formula": "InS", "space_group": "Pnnm", "property": "effective masses", "method": {"name": "r²SCAN without spin–orbit coupling or phonons, as the bare bands' conductivity masses, averaged over each edge's carriers at 300 K", "program": "The DFT code and BoltzTraP2 26.3.1", "known_error": "In our tests against HSE06 with spin–orbit coupling, r²SCAN's mean masses were 8% off for the electrons of 12 semiconductors and 13% off for the holes of nine, which were mostly too light."}, "notes": ["A carrier's mass is the harmonic mean over directions.", "The distance to the next band is the least at one k-point, among the states within 0.1 eV of the edge.", "Coordinates of k are in the reciprocal axes of the conventional cell.", "The remaining notes are on the crystal's structure and ground state.", "The gap in r²SCAN is typically 20 to 30% too narrow, by our tests."], "caution": "The crystal's structure or ground state is in some doubt; see the notes after the results.", "values": {"electron_mass_mₑ": 0.39, "electron_masses_by_direction_mₑ": {"along b": 0.23, "along c": 0.51, "along a": 0.75}, "electron_density_of_states_mass_mₑ": 0.69, "effective_density_of_conduction_states_at_300_K_per_cm3": 1.4e+19, "conduction_bottom_at": "near k = (0, 0.29, 0)", "distance_to_the_next_conduction_band_eV": 0.48, "hole_mass_mₑ": 0.62, "hole_masses_by_direction_mₑ": {"along a": 0.38, "along c": 0.72, "along b": 1.2}, "hole_density_of_states_mass_mₑ": 1.1, "effective_density_of_valence_states_at_300_K_per_cm3": 2.7e+19, "valence_top_at": "near k = (0.34, 0, 0)", "distance_to_the_next_valence_band_eV": 0.51}, "measured": ["Measured: electron mass 0.4 m_e (orthorhombic)."], "structure": {"cell": {"a": 4.706, "b": 10.657, "c": 3.964}, "sites": [["In", "4g", 0.124, 0.1194, 0], ["S", "4g", 0.0419, 0.6552, 0]], "relaxed_in": "r²SCAN", "starting_structure": "a measured one from the Crystallography Open Database"}, "ground_state": {"method": "r²SCAN", "program": "dft", "energy_above_hull_meV_per_atom": 0, "magnetic_order": "none"}, "notes_on_the_results": {"notes": ["The remaining notes are on the crystal's structure and ground state.", "Its volume ends 7% larger than in the measured structure from which it began, which is beyond the usual error."]}, "run_times": {"this_property": ["r²SCAN single point with band energies, 2 runs (8 atoms, 48 k-points): 3 s (bands at 1 k-point) and 13 s (bands at 64 k-points) on 4 vCPUs.", "r²SCAN single point with band energies, 5 runs (8 atoms, 48 k-points): from 7 s (bands at 226 k-points) to 13 s (bands at 320 k-points) on 16 vCPUs, summing to 49 s.", "BoltzTraP2, band interpolation and Boltzmann transport (8 atoms, 4 bands, 741 irreducible k-points): 45 s on 4 vCPUs (AMD EPYC).", "Together these used 17 vCPU-minutes."]}}